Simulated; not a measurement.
{"formula": "Mg4RhPd2Au", "space_group": "R-3m", "property": "electric field gradients and quadrupole couplings", "method": {"name": "r²SCAN", "program": "dft", "known_error": "These runs use's own PAW data, which differ from the ground state's."}, "notes": ["The gradients are for atoms at rest. Vzz is the tensor's principal value of largest size. A coupling is the size of eQVzz/h, for the isotope's tabulated quadrupole moment Q (Stone, IAEA, INDC(NDS)-0833, 2021). A site's number counts its element's sites in the structure's order.", "Spin–orbit coupling is left out, which can move the gradients at and beside Au. In our tests it moved some heavy elements' by next to nothing, and Bi's in Bi₂Se₃ by over half."], "caution": "Some of these results are doubtful; see the notes after them.", "structure": {"cell": {"a": 4.469, "c": 21.919}, "sites": [["Mg", "6c", 0, 0, 0.1217], ["Mg", "6c", 0, 0, 0.3722], ["Rh", "3a", 0, 0, 0], ["Pd", "6c", 0, 0, 0.2495], ["Au", "3b", 0, 0, 0.5]], "relaxed_in": "r²SCAN", "starting_structure": "a calculated one from the Alexandria database"}, "values": {"sites": {"Mg1": {"Vzz_1e21_V_per_m2": -0.17, "asymmetry": 0.0, "isotope": "25Mg", "quadrupole_coupling_size_MHz": 0.801, "highest_NQR_line_MHz": 0.24}, "Mg2": {"Vzz_1e21_V_per_m2": 0.23, "asymmetry": 0.0, "isotope": "25Mg", "quadrupole_coupling_size_MHz": 1.09, "highest_NQR_line_MHz": 0.328}, "Rh": {"Vzz_1e21_V_per_m2": -0.92, "asymmetry": 0.0}, "Pd": {"Vzz_1e21_V_per_m2": null}, "Au": {"Vzz_1e21_V_per_m2": 2.35, "asymmetry": 0.0, "Vzz_axis": "along c (towards a neighbouring Mg)", "isotope": "197Au", "quadrupole_coupling_size_MHz": 31.0, "highest_NQR_line_MHz": 15.5}}}, "ground_state": {"method": "r²SCAN", "program": "dft", "energy_above_hull_meV_per_atom": 24, "magnetic_order": "none"}, "notes_on_the_results": {"notes": ["In 10²¹ V/m², Vzz comes out as +0.13 (asymmetry 0.00) at Pd. That isn't given as a value, since it changes much with the k-points.", "At Au, a coarser mesh of k-points changes the gradient by 7%.", "By Löwdin's projections in the DFT code, Au's d orbitals hold 9.81 electrons, and dxy + dx²−y² − (dxz + dyz)/2 − dz² is 0.00, with z along the axis of Vzz. These counts move charge from anions to cations, so they compare only between sites with like neighbours, and to about 0.03 electron. A positive imbalance makes Vzz more positive, but uneven p orbitals, which aren't counted, often outweigh it.", "The gradient at Au is less sure than the known error says. Those of linear gold(I) were 11 to 38% too small, and those of square-planar gold(III) up to 1.9 mm/s off, most of all where the measured one is near zero.", "At Mg1, Mg2 and Rh, a coarser mesh of k-points may change the gradient by up to a quarter, or by 0.04 × 10²¹ V/m² where it is small."]}, "run_times": {"this_property": ["r²SCAN single point with electric field gradients (8 atoms, 2,916 k-points): 95 s on 4 vCPUs (Intel Xeon).", "r²SCAN single point with electric field gradients on a coarser k-mesh as a check (8 atoms, 1,372 k-points): 26 s on 4 vCPUs (Intel Xeon).", "r²SCAN single point (8 atoms, 864 k-points): 21 s on 4 vCPUs (AMD EPYC).", "Together these used 9.5 vCPU-minutes."]}}